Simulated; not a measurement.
{"formula": "La6Ni2Rh", "space_group": "P2_1/c", "property": "plasma frequency and Fermi velocity", "method": {"name": "r²SCAN", "program": "The DFT code and BoltzTraP2 26.3.1", "known_error": "In our tests on 28 metals, its plasma frequencies missed the measured ones by 13% in the median and were mostly too high, most of all in the magnets Fe and FeSn, at 1.7 and 2.6 times the measured."}, "notes": ["BoltzTraP2 interpolated the bands from 6072 irreducible k-points. The sums over the Fermi surface are at 300 K, without spin–orbit coupling. The plasma frequency is Drude's, unscreened. All electrons are taken to have one mean free path λ, which isn't calculated. Correlations that make electrons heavier are left out."], "values": {"plasma_frequency_eV": 1.82, "rms_fermi_velocity_1e5_m_per_s": 2.06, "resistivity_times_mean_free_path_1e-16_ohm_m2": 33.4, "lowest_plasma_frequency_eV": 1.74, "highest_plasma_frequency_eV": 1.93, "resistivity_times_mean_free_path_along_best_axis_1e-16_ohm_m2": 29.5, "resistivity_times_mean_free_path_along_worst_axis_1e-16_ohm_m2": 36.7}, "structure": {"cell": {"a": 6.853, "b": 7.308, "c": 12.32, "beta": 119.69}, "sites": [["La", "4e", 0.0827, 0.0694, 0.2502], ["La", "4e", 0.2701, 0.6774, 0.0881], ["La", "4e", 0.4013, 0.1824, 0.0742], ["Ni", "4e", 0.3303, 0.1067, 0.7829], ["Rh", "2a", 0, 0, 0]], "relaxed_in": "r²SCAN", "starting_structure": "a calculated one from the Alexandria database"}, "ground_state": {"method": "r²SCAN", "program": "dft", "energy_above_hull_meV_per_atom": 51, "magnetic_order": "none"}, "notes_on_the_results": {"notes": ["The plasma frequency is 1.93 eV along b, 1.77 at 13° from c and 1.74 at 13° from the normal to the bc plane, with a root mean square of 1.82. On their own k-mesh, these sums have 0.89 states per eV and atom at the Fermi level.", "The resistivity times λ is 29.5 × 10⁻¹⁶ Ω m² along b, 34.9 at 2° from c and 36.7 at 2° from the normal to the bc plane, with a harmonic mean of 33.4."]}, "run_times": {"this_property": ["r²SCAN single point with band energies, 21 runs (18 atoms, 90 k-points): from 30 s (bands at 48 k-points) to 6.1 min (bands at 759 k-points) on 16 vCPUs, summing to 45 min.", "BoltzTraP2, band interpolation and Boltzmann transport, 5 runs (18 atoms): from 4 s (12 bands, 48 irreducible k-points) to 30 s (14 bands, 2,219 irreducible k-points) on 4 vCPUs (AMD EPYC), summing to 48 s.", "BoltzTraP2, band interpolation and Boltzmann transport (18 atoms, 14 bands, 6,072 irreducible k-points): 1.7 min on 32 vCPUs (AMD EPYC).", "Together these used 13 vCPU-hours."]}}